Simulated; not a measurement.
{"material": "amorphous Si₆₁Ti₂₅Al₈Zr₆ oxide", "nominal_atomic_percent": {"Al": 2.7, "O": 66.22, "Si": 20.61, "Ti": 8.45, "Zr": 2.03}, "how_its_cells_were_made": "The learned potential PET-MAD-S 1.6 cooled 6 melts of about 100 atoms (starting temperature 4000 to 4400 K) at 89 to 98 K/ps, with its pressure corrected to DFT's, to 45% of their starting temperature, and then to 300 K in a few ps. VASP, in r²SCAN+rVV10 without spin, then relaxed each glass's atoms and volume at 0 K. Springs kept the hot anions from pairing. So fast a quench leaves more disorder than a real glass has, and the composition may really crystallise or unmix.", "cell": "Number 4 of 6. One cell's values scatter about the glass's.", "atoms_in_the_cell": {"Al": 2, "O": 65, "Si": 21, "Ti": 8, "Zr": 2}, "structure": {"method": "A learned potential's quench, last relaxed in r²SCAN+rVV10 by our DFT code.", "cubic_cell_side_angstrom": 11.009, "positions_angstrom": {"Al": [[4.57, 0.66, 3.22], [1.06, 4.63, 9.78]], "O": [[7.96, 3.95, 0.65], [5.44, 7.47, 1.66], [7.14, 9.59, 6.24], [6.63, 6.69, 10.48], [1.69, 1.73, 7.91], [10.27, 8.38, 7.07], [7.7, 5.89, 2.42], [1.55, 1.41, 1.47], [3.0, 7.43, 0.44], [4.46, 2.99, 6.5], [8.61, 3.53, 3.26], [2.4, 10.06, 1.23], [3.99, 5.51, 6.73], [8.16, 7.26, 5.97], [4.21, 7.56, 4.79], [9.24, 0.47, 2.36], [11.0, 4.35, 4.13], [10.08, 8.02, 4.4], [9.4, 7.11, 0.56], [0.52, 6.11, 10.43], [9.54, 10.37, 4.82], [2.49, 10.3, 8.37], [5.96, 0.89, 7.06], [10.39, 5.79, 6.71], [8.24, 9.04, 2.5], [8.65, 6.7, 8.53], [2.08, 3.89, 2.51], [1.68, 8.36, 5.34], [10.48, 1.09, 9.03], [4.49, 1.88, 1.8], [8.4, 0.28, 7.88], [2.01, 6.09, 4.06], [2.69, 7.4, 8.07], [7.19, 4.55, 9.16], [11.0, 3.68, 8.76], [1.94, 4.96, 8.26], [4.31, 5.1, 1.23], [6.88, 1.0, 1.33], [2.88, 8.23, 2.88], [4.13, 5.74, 9.51], [8.85, 10.86, 10.61], [5.82, 2.78, 10.66], [0.31, 5.83, 2.03], [5.23, 10.09, 2.83], [6.59, 8.01, 4.17], [3.43, 0.6, 6.29], [6.17, 3.76, 2.59], [6.85, 9.36, 0.36], [10.49, 1.8, 4.13], [10.71, 3.14, 1.82], [4.64, 8.69, 10.0], [5.03, 0.21, 10.7], [2.04, 4.02, 5.83], [2.9, 0.41, 3.49], [10.67, 2.75, 6.64], [0.87, 10.75, 6.33], [8.17, 2.21, 9.67], [5.28, 1.42, 4.56], [6.18, 6.7, 7.84], [6.48, 10.02, 8.83], [1.66, 3.53, 10.95], [0.65, 8.18, 1.18], [0.54, 10.54, 3.15], [4.68, 9.02, 7.04], [4.14, 4.37, 4.26]], "Si": [[0.15, 2.19, 8.11], [2.21, 8.47, 1.37], [1.25, 2.97, 1.35], [1.85, 0.11, 2.35], [7.17, 6.17, 9.0], [4.8, 1.45, 6.09], [8.92, 0.82, 9.32], [10.2, 0.29, 3.63], [10.96, 6.77, 0.74], [5.53, 1.48, 0.57], [3.65, 4.19, 5.8], [7.64, 4.3, 2.21], [7.29, 3.4, 10.28], [6.97, 10.69, 7.43], [5.77, 9.83, 10.25], [2.63, 7.54, 4.37], [10.16, 3.17, 3.35], [1.11, 5.09, 3.2], [2.12, 0.34, 7.18], [3.27, 5.89, 8.15], [9.35, 7.0, 7.07]], "Ti": [[0.51, 4.37, 6.81], [0.08, 9.2, 5.68], [5.08, 8.38, 3.17], [4.42, 3.85, 2.52], [3.6, 8.9, 8.42], [8.09, 10.66, 1.24], [8.49, 8.71, 4.43], [4.56, 6.55, 0.12]], "Zr": [[7.62, 7.47, 1.22], [6.01, 7.8, 6.19]]}}, "density": {"method": "The volume that VASP's r²SCAN+rVV10 gave after the learned potential's quench.", "known_error": "It was 4% from the measured density (root mean square) in 45 oxide glasses and dense films.", "g_per_cm3": 2.8}, "thermal_conductivity": {"method": "Calculated by the harmonic theory of Allen and Feldman, in r²SCAN+rVV10 without spin, by our plane-wave PAW DFT code. That relaxed the cell's atoms again at its volume, to 0.003 eV/Å, and found its force constants by perturbation theory, at 500 eV and Γ. They were interpolated to 4×4×4 wavevectors, with the long-ranged forces of the Born charges. A mode's diffusivity sums its couplings to the others by the heat flux, and we gave that sum's delta function a Gaussian's standard deviation of 1.4 meV, which is four spacings of the lower half of the modes. The modes have Bose–Einstein statistics, and the structure is frozen at every temperature. Anharmonicity, the long free paths of sound waves, any electrons' heat and a film's interfaces are left out.", "known_error": "It usually reads low, and it failed its check on films. For about 55 bulk oxide glasses at room temperature, it gave a median 0.8 of the measured value, and 0.65 to 1.1 for eight in ten. About a quarter of those were measured as diffusivities, which we multiplied by our own heat capacities. For 19 oxide and nitride films the median was 0.8 too, but that range was 0.5 to 1.6, and it predicted the changes between one laboratory's films no better than assuming none. In–Zn and In–Ga–Zn oxides read 0.45 to 0.75, and no oxide of Hf or Zr could be checked. Other temperatures are nearly unchecked, and the cold values can be much lower still, as Si₃N₄'s was at 100 K.", "at_300_k_w_per_m_k": 0.9, "along_x_y_and_z_at_300_k_w_per_m_k": [0.877, 1.02, 0.804], "by_temperature_w_per_m_k": {"100 K": 0.454, "150 K": 0.629, "200 K": 0.749, "250 K": 0.835, "300 K": 0.9, "400 K": 0.988, "500 K": 1.04, "600 K": 1.08}}, "dielectric_response": {"method": "Perturbation theory in r²SCAN+rVV10 by our DFT code, on a shifted 2×2×2 mesh, with the ions' part from the harmonic modes at Γ. One soft mode can dominate that part in a cell.", "known_error": "These weren't themselves checked against measurements. In 356 oxide cells both constants were a median 2% above those of a method in VASP, whose static constant erred by about 25% against measured oxides. That one was 1.6 to 1.8 times too high for five of nine films with much La or Zr, and only 0.4 to 0.6 of the four highest measured constants, those of Nb₂O₅, SrTa₂O₆, LaLuO₃ and a bismuth borate.", "electronic_dielectric_constant": 2.87, "static_dielectric_constant": 7.26, "mean_born_charges_e": {"Al": 2.75, "O": -1.87, "Si": 3.5, "Ti": 4.19, "Zr": 4.67}}, "run_times": ["r²SCAN+rVV10 relaxation, perturbation theory with a field and Allen–Feldman sums in our DFT code (98 atoms): 424 s on 16 vCPUs (AMD EPYC)."]}